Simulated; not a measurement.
{"formula": "ZrV2", "space_group": "Fd-3m", "property": "sound speeds, the Debye temperature, and rough estimates of the thermal conductivity", "method": {"name": "Christoffel's equation for sound, starting from the crystal as relaxed in OFR2", "program": "VASP 6.6.1", "in_general": "The elastic constants, from strained cells in the ground state's own method, give the speeds and the Debye temperature. Cahill's model gives the conductivity of a glass, and Slack's formula a rough one for the crystal, with no scattering calculated and the anharmonicity guessed from Poisson's ratio. In our test on 51 measured crystals, with r²SCAN's elastic constants, Slack's was typically off by a factor of 2.6, either way. The ground state's own program gives the stresses. Our own scripts fit the elastic constants to them, and apply the published formulas."}, "values": {"longitudinal_sound_speed_of_a_polycrystal_in_km/s": null, "shear_sound_speed_of_a_polycrystal_in_km/s": null, "Debye_mean_of_the_sound_speeds_in_km/s": null, "highest_sound_speed_in_any_direction_in_km/s": null, "lowest_sound_speed_in_any_direction_in_km/s": null, "acoustic_impedance_of_a_polycrystal_in_MRayl": null, "Debye_temperature_from_the_elastic_constants_in_K": null, "least_lattice_thermal_conductivity_at_300_K_by_Cahill's_model_in_W/(m_K)": null, "lattice_thermal_conductivity_at_300_K_by_Slack's_formula_in_W/(m_K)": null}, "structure": {"origin_choice": 2, "cell": {"a": 7.352}, "sites": [["Zr", "8a", 0.125, 0.125, 0.125], ["V", "16d", 0.5, 0.5, 0.5]], "relaxed_in": "OFR2", "starting_structure": "a measured one from the Crystallography Open Database"}, "notes_on_the_results": {"notes": ["Sound, from the elastic constants by VASP's OFR2: not settled, since a strained cell's calculation failed."]}, "run_times": {"this_calculation": ["The learned potential PET-OMat, finite-difference Hessian to precondition DFT's relaxation, 2 runs (6 atoms): 13 to 14 s each on 4 vCPUs (AMD EPYC).", "VASP, OFR2 relaxation in a fixed cell for the elastic constants, with its SCF unconverged, 6 runs (6 atoms, 13×13×13 k-mesh, spin-polarised): 98 min to 3.8 h each on 32 vCPUs, summing to 14 h.", "VASP, check of an input that wasn't run for the elastic constants, unfinished, 3 runs: 2 to 3 s each on 32 vCPUs (AMD EPYC), summing to 7 s.", "Together these used 435 vCPU-hours."]}}